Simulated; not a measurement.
{"formula": "ZrN2I4", "space_group": "P-1", "property": "refractive index and optical absorption", "method": {"name": "r²SCAN+rVV10 by independent particles, moved to HSE06's gap, without excitons, local fields, phonons or spin–orbit coupling", "program": "dft", "known_error": "In our tests on 54 crystals with direct gaps over 1.2 eV, it missed the refractive index measured below the gap by 3% on average, while Abbe numbers were about a quarter too high, and absorption near the edge was often only half the measured."}, "notes": ["Local fields would lower the index and the absorption most for light polarised perpendicular to its chains. If p, d or f levels of I form a band edge, spin–orbit coupling mixes them, which can brighten a weak or forbidden transition, though not one that parity forbids, and can shrink the spread between polarisations.", "The onsets share the error of HSE06's gap. In our tests on 150 semiconductors to which it gave 1 to 4 eV, HSE06 missed the measured gap by 0.3 eV on average, and was up to about 1 eV too narrow in ionic ones.", "Coordinates of k are in the reciprocal axes of the conventional cell.", "The remaining notes are on the crystal's structure and ground state.", "With spin–orbit coupling a gap in r²SCAN+rVV10 is usually too narrow, so it needn't be nearer the real one than the gap without."], "caution": "Some of these results are doubtful; see the notes after them.", "structure": {"cell": {"a": 4.132, "b": 6.667, "c": 9.609, "alpha": 111.51, "beta": 89.9, "gamma": 90.4}, "sites": [["Zr", "1a", 0, 0, 0], ["N", "2i", 0.1069, 0.0508, 0.504], ["I", "2i", 0.0022, 0.3716, 0.2551], ["I", "2i", 0.5023, 0.1842, 0.8676]], "relaxed_in": "r²SCAN+rVV10", "starting_structure": "a calculated one from the Alexandria database"}, "values": {"refractive_index_at_long_wavelengths": 2.3, "electronic_permittivity": 5.3, "refractive_index_at_589_nm": 2.55, "refractive_index_at_589_nm_by_polarisation": {"at 26° from c": 2.25, "nearly perpendicular to the bc plane": 2.51, "at 47° from b": 2.85}, "birefringence_at_long_wavelengths": 0.286, "birefringence_at_589_nm": 0.601, "abbe_number": null, "onset_of_direct_absorption_at_1_per_μm_eV": 1.15, "onset_above_band_gap_eV": 0.04, "onset_of_direct_absorption_at_10_per_μm_eV": 2.76, "direct_absorption_at_589_nm_per_μm": 1.2, "efficiency_of_an_ideal_solar_cell_0.5_μm_thick_by_direct_absorption_percent": 24.5}, "ground_state": {"method": "r²SCAN+rVV10", "program": "dft", "energy_above_hull_meV_per_atom": 53, "magnetic_order": "none"}, "notes_on_the_results": {"notes": ["Every transition is moved up by 0.49 eV, which makes the least direct gap 1.12 eV, as in HSE06. That is also its band gap.", "The transition across r²SCAN+rVV10's least direct gap, at the zone-boundary point k = (0, 0, 0.5), is weak: its Kane energy 2|p|²/m is 0.07 eV, as a mean over polarisations. The first transition at that point whose mean Kane energy is 1 eV or more lies 1.92 eV higher.", "Some polarisation reaches 1 per μm at 1.12 eV, and at 2.66 eV all of them do, a spread of 1.54 eV. The first polarisation lies at 3° from a and the last perpendicular to the ab plane, 89° apart. In between, the strongest absorption falls back to 0.71 per μm, at 1.54 eV.", "Up to 8 eV, the mean ε₂, smoothed by 0.1 eV, has peaks of 0.69 at 1.3 eV, 11 at 3.0 eV and 5.5 at 5.6 eV.", "Light of 589 nm lies above the direct gap, so the index there is the real part of a complex one, which we haven't tested and which can change fast with the wavelength. The mean index rises by 0.4525 from 656 to 486 nm, for an Abbe number of 3.4, which doesn't count, since the crystal absorbs at or near those wavelengths.", "Sunlight (AM1.5G) offers 43.9 mA/cm² above the band gap of 1.12 eV, of which a film 500 nm thick on a mirror, with no reflection at its front, absorbs 32.6. With only the radiative loss of a perfect absorber with that gap, a film's efficiency would be 24.5%.", "Spin–orbit coupling, which is left out, narrows the least direct gap by 0.21 eV, and may move the onsets by as much. The absorption at 589 nm could then be much stronger.", "The remaining notes are on the crystal's structure and ground state.", "The crystal's relaxation moved far from the starting structure.", "At its size, the gap in r²SCAN+rVV10 is typically 20 to 40% too narrow, by our tests, and can be under half the real one."]}, "run_times": {"this_property": ["HSE06 single point with band energies (7 atoms, 72 k-points, bands at 3 k-points): 27 s on 16 vCPUs (Intel Xeon).", "r²SCAN+rVV10 single point with independent-particle optics (7 atoms, 150 k-points, 75-point k-mesh for the optics, 93 bands, k·p interpolation between the k-points): 35 s on 16 vCPUs (Intel Xeon).", "r²SCAN+rVV10 single point with independent-particle optics (7 atoms, 150 k-points, 1 k-point for the optics, 18 empty bands): 19 s on 16 vCPUs (Intel Xeon).", "Together these used 22 vCPU-minutes."]}}